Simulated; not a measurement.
{"formula": "KPuO4", "space_group": "C2/c", "property": "magnetic ground state among collinear orders", "method": {"name": "r²SCAN", "program": "dft", "known_error": "On compounds of Ce, Yb and the actinides in our tests, it told rightly whether a magnet has a net moment or is an antiferromagnet in 29 of 41, and gave moments to 30 of 43 that have no magnetic order."}, "notes": ["The moments are spins alone, and a site's is that within a sphere whose radius is about 0.4 of its atom's shortest bond.", "A label such as O1 counts that element's sites, in the structure's order.", "The values with spin–orbit coupling rest on a further run, with no atom moved and the spins started along c. All the others leave it out. A small change in an actinide's spin doesn't show that the coupling matters little.", "A partly filled 5f shell has several states in r²SCAN, and a calculation can end in one that is up to 0.1 eV per atom above the lowest, with another gap and another ranking of the magnetic orders.", "The moments on plutonium are the spins alone, without the orbital moment, which opposes the spin and is usually as large or larger. The real moments on plutonium, and their order, may be quite different, or they may vanish.", "r²SCAN puts the filled 5f levels of plutonium too high and the empty ones too low, so the real gap may be much wider than r²SCAN's, as it was by 1.5 to 2 eV in our tests of three dioxides.", "With spin–orbit coupling a gap in r²SCAN is usually too narrow, so it needn't be nearer the real one than the gap without."], "caution": "Some of these results are doubtful; see the notes after them.", "values": {"magnetic_order": "antiferromagnetic", "kind_of_order_is_decided_in_this_method": true, "net_moment_μB_per_formula_unit": 0.0, "site_moments_μB": {"Pu": [0.96, -0.96], "O1": [0.04, -0.04], "O2": [0.04, -0.04]}, "with_spin_orbit": {"sizes_of_spin_moments_μB": {"Pu": 0.89}}, "without_it_on_the_same_k_points": {"sizes_of_spin_moments_μB": {"Pu": 0.96}}, "list_of_orders": [{"order": "the ground state's order (spins opposed in all of the Pu–Pu pairs at 4.03 Å, all at 6.09 Å and none at 6.76 Å)", "energy_meV_per_magnetic_atom": -7.4}, {"order": "spins opposed in all of the Pu–Pu pairs at 4.03 Å, none at 6.09 Å and all at 6.76 Å", "energy_meV_per_magnetic_atom": -7.3}, {"order": "spins opposed in half of the Pu–Pu pairs at 4.03 Å, all at 6.09 Å and half at 6.76 Å", "energy_meV_per_magnetic_atom": -4.0}, {"order": "spins opposed in half of the Pu–Pu pairs at 4.03 Å, none at 6.09 Å and half at 6.76 Å", "energy_meV_per_magnetic_atom": -4.0}, {"order": "parallel spins", "energy_meV_per_magnetic_atom": 0}]}, "structure": {"cell": {"a": 12.403, "b": 5.4, "c": 5.97, "beta": 106.13}, "sites": [["K", "4e", 0, 0.2051, 0.25], ["Pu", "4c", 0.25, 0.25, 0], ["O", "8f", 0.112, 0.3844, 0.9301], ["O", "8f", 0.1934, -0.0143, 0.1601]], "relaxed_in": "r²SCAN", "starting_structure": "a calculated one from the Alexandria database"}, "ground_state": {"method": "r²SCAN", "program": "dft", "energy_above_hull_meV_per_atom": 30}, "notes_on_the_results": {"notes": ["By their coarse meshes of k-points, the list's energies can be several meV off.", "Spins are opposed in all of the Pu–Pu pairs at 4.03 Å and in none at 5.40 Å. The spins form alternating (001) layers, 2.9 Å apart.", "This is the lowest state found from ten collinear starts. The list's distances and energies, per Pu, are from rougher runs with fewer k-points, on the structure relaxed from parallel spins. With the full k-points, and relaxed only where that promised a gain, this state lies 7.4 meV per Pu below parallel spins. Relaxing this order promised next to no gain, so its structure is the one to which the parallel start relaxed. The list leaves out further states, from −3.7 up."]}}